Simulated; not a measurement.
{"formula": "KCuPaTe3", "space_group": "Cmcm", "property": "magnetic ground state among collinear orders", "method": {"name": "r²SCAN+rVV10", "program": "dft", "known_error": "On compounds of Ce, Yb and the actinides in our tests, it told rightly whether a magnet has a net moment or is an antiferromagnet in 29 of 41, and gave moments to 30 of 43 that have no magnetic order. Its competing phases and elements may have used any of our builds. Put on one zero, their energies agreed within 0.13 meV per atom in nine of ten, but about one magnetic run in fifty ended in another state."}, "notes": ["The moments are spins alone, and a site's is that within a sphere whose radius is about 0.4 of its atom's shortest bond.", "The values with spin–orbit coupling rest on a further run, with no atom moved and the spins started along c. All the others leave it out.", "Few compounds of Pa have been made, so a missing competing phase is likelier than usual.", "A partly filled 5f shell has several states in r²SCAN, and a calculation can end in one that is up to 0.1 eV per atom above the lowest, with another gap and another ranking of the magnetic orders.", "The moments on protactinium are the spins alone, without the orbital moment, which opposes the spin and is usually as large or larger. The real moments on protactinium, and their order, may be quite different, or they may vanish.", "The fillings of the 5f orbitals in these states weren't compared, so some of the difference between them may not be a coupling of the spins.", "With moments on an open 5f shell, the gap in r²SCAN+rVV10 was typically one to two thirds of HSE06's in our tests, both without spin–orbit coupling, which may narrow them.", "With spin–orbit coupling a gap in r²SCAN+rVV10 is usually too narrow, so it needn't be nearer the real one than the gap without."], "caution": "Some of these results are doubtful; see the notes after them.", "structure": {"cell": {"a": 4.368, "b": 15.289, "c": 11.462}, "sites": [["K", "4c", 0, 0.2518, 0.25], ["Cu", "4c", 0, 0.5314, 0.25], ["Pa", "4a", 0, 0, 0], ["Te", "4c", 0, 0.9302, 0.25], ["Te", "8f", 0, 0.3664, 0.566]], "relaxed_in": "r²SCAN+rVV10", "starting_structure": "a calculated one from the Alexandria database"}, "values": {"magnetic_order": "antiferromagnetic", "kind_of_order_is_decided_in_this_method": true, "net_moment_μB_per_formula_unit": 0.0, "site_moments_μB": {"Pa": [1.07, -1.07]}, "with_spin_orbit": {"sizes_of_spin_moments_μB": {"Pa": 0.97}}, "without_it_on_the_same_k_points": {"sizes_of_spin_moments_μB": {"Pa": 1.07}}, "list_of_orders": [{"order": "the ground state's order (spins opposed in all of the Pa–Pa pairs at 4.26 Å, all at 5.71 Å and half at 8.05 Å)", "energy_meV_per_magnetic_atom": -36}, {"order": "spins opposed in all of the Pa–Pa pairs at 4.26 Å, half at 5.71 Å and half at 8.05 Å", "energy_meV_per_magnetic_atom": -35}, {"order": "spins opposed in all of the Pa–Pa pairs at 4.26 Å, none at 5.71 Å and half at 8.05 Å", "energy_meV_per_magnetic_atom": -33}, {"order": "parallel spins", "energy_meV_per_magnetic_atom": 0}]}, "ground_state": {"method": "r²SCAN+rVV10", "program": "dft", "energy_above_hull_meV_per_atom": 0}, "notes_on_the_results": {"notes": ["By their coarse meshes of k-points, the list's energies can be several meV off.", "Spins are opposed in all of the Pa–Pa pairs at 4.37 Å and in all at 5.73 Å. The spins form alternating (112) layers, 3.4 Å apart.", "This is the lowest state found from ten collinear starts. The list's distances and energies, per Pa, are from rougher runs with fewer k-points, on the structure relaxed from parallel spins. With the two compared states relaxed and with the full k-points, this state lies 61 meV per Pa below parallel spins. The list leaves out further states, from +0.3 up. In the list, the state at 0 is a metal.", "The ground state's band edges weren't searched for again with spin–orbit coupling, so its gap with that may be too wide."]}}